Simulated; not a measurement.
{"formula": "Tl3Ce3ScS8", "space_group": "R-3m", "property": "Bader charges", "method": {"name": "r²SCAN+rVV10, with Bader's analysis of the density", "program": "our DFT code", "known_error": "In our tests on over 100 crystals, our DFT code's and VASP's mean charges of an element differed by 0.01 e in the median, and by about 0.3 e at most, in perchlorates, where our DFT code's match a calculation with all the electrons."}, "notes": ["A Bader charge is not an oxidation state: in a salt it's usually smaller, and in an alloy it also counts how the atoms share the space.", "Our own script averages the atoms' charges, and gives any maximum of the density on a bond between two like atoms of a non-metal or metalloid to those atoms.", "Electrons between the atoms, as in an electride, count as an atom's unless the density has a maximum there.", "The values leave out spin–orbit coupling.", "The remaining notes are on the crystal's structure and ground state.", "r²SCAN leaves the 4f electron of trivalent Ce at the Fermi level, which can make an insulator a metal. A partly filled 4f shell has several states in r²SCAN, and a calculation can end in one that is up to 0.1 eV per atom above the lowest.", "r²SCAN+rVV10 can give a metal moments that are too large, or that the real one lacks, and can choose the wrong order."], "caution": "The crystal's structure or ground state is in some doubt; see the notes after the results.", "structure": {"cell": {"a": 8.097, "c": 22.273}, "sites": [["Tl", "9d", 0.5, 0, 0.5], ["Ce", "9e", 0.5, 0, 0], ["Sc", "3a", 0, 0, 0], ["S", "6c", 0, 0, 0.2644], ["S", "18h", 0.1576, 0.8424, 0.0645]], "relaxed_in": "r²SCAN+rVV10", "starting_structure": "a calculated one from the Alexandria database"}, "values": {"mean_charges_e": {"Tl": 0.63, "Ce": 1.92, "Sc": 1.89, "S": -1.19}, "mean_basin_volumes_Å3": {"Tl": 31.2, "Ce": 19.6, "Sc": 10.5, "S": 31.0}}, "ground_state": {"method": "r²SCAN+rVV10", "program": "our DFT code", "energy_above_hull_meV_per_atom": 51, "magnetic_order": "antiferromagnetic", "kind_of_order_is_decided_in_this_method": false}, "notes_on_the_results": {"notes": ["The basins leave out 3% of the cell, where the density is under 0.001 electrons per bohr³.", "The remaining notes are on the crystal's structure and ground state.", "The magnetic order is undecided, since the lowest states are too close to rank with confidence.", "The magnetic order is in doubt, since the runs that ranked the orders may have filled the orbitals differently.", "The ground state's Fermi level lies less than 0.1 eV above a gap of about 0.7 eV, with 4 electrons between them for every 30 atoms, and less than 0.1 eV below a gap of about 0.7 eV, with 2 holes between them for every 30 atoms."]}, "run_times": {"this_property": ["Our DFT code, r²SCAN+rVV10 single point with Bader charges (30 atoms, 108 k-points, spin-polarised): 6.2 min on 16 vCPUs (AMD EPYC)."]}}